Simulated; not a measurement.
{"formula": "Mg2SiO4", "space_group": "Pnma", "property": "the elastic constants, and the bulk, shear and Young's moduli", "method": {"name": "small strains, starting from the crystal as relaxed in vdW-DF-cx", "program": "VASP 6.6.1", "run_in": "vdW-DF-cx", "as_run": ["VASP strained the relaxed crystal, in vdW-DF-cx."], "in_general": "The cell is strained slightly along each independent direction, its atoms are relaxed, and the elastic constants are read from the stresses, in the ground state's own method and magnetic order. The moduli are Hill's means for a dense polycrystal at 0 K. They say how a perfect crystal gives at first, and nothing of when it yields or breaks. Our DFT code, VASP or ABINIT gives the forces and stresses, and our own scripts fit the constants to them. Outside our DFT code they also relax the atoms, and they correct VASP's stress for its cutoff."}, "notes": ["VASP strained the relaxed crystal, in vdW-DF-cx."], "values": {"bulk_modulus_in_GPa": 121, "shear_modulus_in_GPa": 78, "Young's_modulus_in_GPa": 192}, "structure": {"cell": {"a": 10.234, "b": 6.006, "c": 4.78}, "sites": [["Mg", "4a", 0, 0, 0], ["Mg", "4c", 0.2231, 0.25, 0.4912], ["Si", "4c", 0.4063, 0.25, 0.9264], ["O", "4c", 0.054, 0.25, 0.7225], ["O", "4c", 0.4084, 0.25, 0.267], ["O", "8d", 0.1632, 0.5322, 0.2759]], "relaxed_in": "vdW-DF-cx", "starting_structure": "a measured one from the Crystallography Open Database"}, "notes_on_the_results": {"notes": ["Elastic constants in GPa (atoms relaxed under strains of about 1%, x along a and y in the plane of a and b): C₁₁ = 188, C₁₂ = 67.0, C₁₃ = 63.1, C₂₂ = 221, C₂₃ = 65.3, C₃₃ = 308, C₄₄ = 77.4, C₅₅ = 78.2, C₆₆ = 65.2.", "A polycrystal, by Hill's mean: bulk modulus 121 GPa, shear modulus 77.6 GPa, Young's modulus 192 GPa, Poisson's ratio 0.24."]}, "run_times": {"this_calculation": ["The learned potential PET-OMat, finite-difference Hessian to precondition DFT's relaxation, 7 runs (28 atoms): 9 to 14 s each on 4 vCPUs (AMD EPYC), summing to 89 s.", "VASP, vdW-DF-cx relaxation in a fixed cell for the elastic constants, 7 runs (28 atoms, 64 k-points): from 2.6 min (2 steps) to 9.4 min (4 steps) on 32 vCPUs, summing to 40 min.", "Together these used 22 vCPU-hours."]}}